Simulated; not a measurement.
{"formula": "ZnSi23", "space_group": "Pm-3n", "property": "spin–orbit splittings at the band edges", "method": {"name": "r²SCAN with spin–orbit coupling", "program": "dft", "known_error": "In our tests on 11 semiconductors with no atom heavier than tellurium, r²SCAN's split-off energies were typically 5% under the measured ones (in Carrier and Wei, arXiv:cond-mat/0403409), while its gaps are usually too narrow, and its spin splittings have had only one test against measurement (Sakano et al., arXiv:1205.3005)."}, "notes": ["The bands, and so the gap, were made self-consistent with spin–orbit coupling, with no atom moved.", "The crystal has an inversion, which with time reversal keeps every level twofold, so no band's spins are split."], "structure": {"cell": {"a": 10.199}, "sites": [["Zn", "2a", 0, 0, 0], ["Si", "6c", 0.25, 0, 0.5], ["Si", "16i", 0.1834, 0.1834, 0.1834], ["Si", "24k", 0, 0.3078, 0.1172]], "relaxed_in": "r²SCAN", "starting_structure": "a calculated one from the Alexandria database"}, "values": {"r²SCAN_gap_without_the_coupling_eV": 0.85, "r²SCAN_gap_with_the_coupling_eV": 0.85, "valence_top_at": "R", "conduction_bottom_at": "Γ", "valence_spin_splitting_meV": 0, "valence_spin_splitting_coefficient_α_eV_Å": 0, "conduction_spin_splitting_meV": 0, "conduction_spin_splitting_coefficient_α_eV_Å": 0}, "ground_state": {"method": "r²SCAN", "program": "dft", "energy_above_hull_meV_per_atom": 124, "magnetic_order": "none"}, "notes_on_the_results": {"notes": ["Without the coupling, neither edge is a threefold level that lies clear of the other bands, so no split-off energy is given.", "The remaining notes are on the crystal's structure and ground state.", "At its size, the gap in r²SCAN is typically 20 to 40% too narrow, by our tests, and can be under half the real one."]}, "run_times": {"this_property": ["r²SCAN+SOC single point with band energies (48 atoms, 3×3×3 k-mesh, with a search for the band edges over many further k-points): 36 s on 16 vCPUs (AMD EPYC)."]}}